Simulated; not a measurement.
{"series": "GaN with n Ca on cation sites and n Hf on cation sites, in a cell of 48 formula units, as a film at -2% strain", "what_changes": "the number n", "about": "These values are gathered from the members' own records, and the series may have further members that aren't given here. A pair of members is compared in the methods that have both. The methods disagree on it if two put it in opposite orders, each by more than any stated margin, and it's otherwise too close to tell if one is within that margin. Signs are counted likewise. A percentage is null where the mean size is within the margin. Agreement between methods doesn't show that they're right.", "quantities": [{"quantity": "the wurtzite phase's gap, in eV", "methods_and_checks": ["DFT, from structures that the learned potential PET-MAD proposed. Each semilocal functional has its own relaxations, and any other method is a single point on those of r²SCAN+rVV10. A film is a bulk cell, strained from its own composition's stress-free wurtzite phase. The gap counts a defect's level. The nearest checks against measurements follow. The HSE06 gap, against AlScN, AlBN, AlYN and ZnMgO films: 12% off on 13 values (mark 10%); the changes are 39% off; 7 of 8 go the right way. This missed our marks."], "members": [{"member": "n = 0 (Ga48N48)", "r²SCAN+rVV10": 2.44, "r²SCAN": 2.43, "PBEsol": 1.95, "LDA": 2.18, "HSE06": 3.35, "G₀W₀@r²SCAN": 3.72}, {"member": "n = 4 (Ga40Ca4Hf4N48)", "r²SCAN+rVV10": 2.15, "r²SCAN": 2.15, "PBEsol": 1.7, "LDA": 1.9, "HSE06": 3.03}, {"member": "n = 8 (Ga32Ca8Hf8N48)", "r²SCAN+rVV10": 1.74, "r²SCAN": 1.74, "PBEsol": 1.34, "LDA": 1.5, "HSE06": 2.53}], "agreement": {"margin": 0.03, "all methods": {"on_each_member's_sign": {"agree": 3, "disagree": 0}, "on_each_pair's_order": {"agree": 3, "disagree": 0}}, "r²SCAN against r²SCAN+rVV10": {"on_each_member's_sign": {"agree": 3, "disagree": 0}, "on_each_pair's_order": {"agree": 3, "disagree": 0}, "mean_difference": -0.00333, "mean_absolute_difference_as_percent_of_the_mean_size": 0.2, "mean_absolute_difference_in_changes_between_members_as_percent_of_their_mean_size": 1.4}, "PBEsol against r²SCAN+rVV10": {"on_each_member's_sign": {"agree": 3, "disagree": 0}, "on_each_pair's_order": {"agree": 3, "disagree": 0}, "mean_difference": -0.447, "mean_absolute_difference_as_percent_of_the_mean_size": 21.2, "mean_absolute_difference_in_changes_between_members_as_percent_of_their_mean_size": 12.9}, "LDA against r²SCAN+rVV10": {"on_each_member's_sign": {"agree": 3, "disagree": 0}, "on_each_pair's_order": {"agree": 3, "disagree": 0}, "mean_difference": -0.25, "mean_absolute_difference_as_percent_of_the_mean_size": 11.8, "mean_absolute_difference_in_changes_between_members_as_percent_of_their_mean_size": 2.9}, "HSE06 against r²SCAN+rVV10": {"on_each_member's_sign": {"agree": 3, "disagree": 0}, "on_each_pair's_order": {"agree": 3, "disagree": 0}, "mean_difference": 0.86, "mean_absolute_difference_as_percent_of_the_mean_size": 40.8, "mean_absolute_difference_in_changes_between_members_as_percent_of_their_mean_size": 17.1}}}, {"quantity": "the barrier to uniform reversal by the layered hexagonal structure, in meV per formula unit", "methods_and_checks": ["DFT, from structures that the learned potential PET-MAD proposed. Each semilocal functional has its own relaxations, and any other method is a single point on those of r²SCAN+rVV10. A film is a bulk cell, strained from its own composition's stress-free wurtzite phase. A barrier is its top over the starting state, so it leaves out the larger climb from any lower structure on the way. Barriers have no measured values. The nearest checks against measurements follow, for r²SCAN+rVV10. The steepest slope of a uniform reversal's energy against its polarisation, in stress-free cells, against alloy films' coercive fields: 4.0 times as large on 9 values (mark 50%). This missed our marks. In clamped AlScN it's 6 times. Films switch by nuclei and moving walls. That slope's relative changes, against those of coercive fields: the changes are 39% off; 12 of 14 go the right way. This met our marks."], "members": [{"member": "n = 0 (Ga48N48)", "r²SCAN+rVV10": 705.4, "r²SCAN": 683.9, "PBEsol": 672.4, "LDA": 710.8, "HSE06": 693.9, "RPA@r²SCAN": 721.7}, {"member": "n = 4 (Ga40Ca4Hf4N48)", "r²SCAN+rVV10": 545.0, "r²SCAN": 531.4, "PBEsol": 514.9, "LDA": 540.5, "HSE06": 542.7}, {"member": "n = 8 (Ga32Ca8Hf8N48)", "r²SCAN+rVV10": 418.0, "r²SCAN": 408.6, "PBEsol": 395.0, "LDA": 412.7, "HSE06": 417.4}], "agreement": {"margin": 2.0, "all methods": {"on_each_member's_sign": {"agree": 3, "disagree": 0}, "on_each_pair's_order": {"agree": 3, "disagree": 0}}, "r²SCAN against r²SCAN+rVV10": {"on_each_member's_sign": {"agree": 3, "disagree": 0}, "on_each_pair's_order": {"agree": 3, "disagree": 0}, "mean_difference": -14.8, "mean_absolute_difference_as_percent_of_the_mean_size": 2.7, "mean_absolute_difference_in_changes_between_members_as_percent_of_their_mean_size": 4.2}, "PBEsol against r²SCAN+rVV10": {"on_each_member's_sign": {"agree": 3, "disagree": 0}, "on_each_pair's_order": {"agree": 3, "disagree": 0}, "mean_difference": -28.7, "mean_absolute_difference_as_percent_of_the_mean_size": 5.2, "mean_absolute_difference_in_changes_between_members_as_percent_of_their_mean_size": 3.5}, "LDA against r²SCAN+rVV10": {"on_each_member's_sign": {"agree": 3, "disagree": 0}, "on_each_pair's_order": {"agree": 3, "disagree": 0}, "mean_difference": -1.47, "mean_absolute_difference_as_percent_of_the_mean_size": 0.9, "mean_absolute_difference_in_changes_between_members_as_percent_of_their_mean_size": 3.7}, "HSE06 against r²SCAN+rVV10": {"on_each_member's_sign": {"agree": 3, "disagree": 0}, "on_each_pair's_order": {"agree": 3, "disagree": 0}, "mean_difference": -4.8, "mean_absolute_difference_as_percent_of_the_mean_size": 0.9, "mean_absolute_difference_in_changes_between_members_as_percent_of_their_mean_size": 3.8}}}, {"quantity": "the barrier on the lowest free path found, in meV per formula unit", "methods_and_checks": ["DFT, from structures that the learned potential PET-MAD proposed. Each semilocal functional has its own relaxations, and any other method is a single point on those of r²SCAN+rVV10. A film is a bulk cell, strained from its own composition's stress-free wurtzite phase. A barrier is its top over the starting state, so it leaves out the larger climb from any lower structure on the way. On a free path the rows of atoms needn't reverse in step, so its barrier depends on the cell's size. The main method is r²SCAN+rVV10. The other methods have only the saddle that is highest in the main one. Barriers have no measured values. The nearest checks against measurements follow, for r²SCAN+rVV10. The steepest slope of a uniform reversal's energy against its polarisation, in stress-free cells, against alloy films' coercive fields: 4.0 times as large on 9 values (mark 50%). This missed our marks. In clamped AlScN it's 6 times. Films switch by nuclei and moving walls. That slope's relative changes, against those of coercive fields: the changes are 39% off; 12 of 14 go the right way. This met our marks."], "members": [{"member": "n = 0 (Ga48N48)", "r²SCAN+rVV10": 141.5, "r²SCAN": 133.8, "PBEsol": 132.8, "LDA": 142.3, "HSE06": 131.4}, {"member": "n = 4 (Ga40Ca4Hf4N48)", "r²SCAN+rVV10": 110.2, "r²SCAN": 103.8, "PBEsol": 102.5, "LDA": 109.4, "HSE06": 102.0}, {"member": "n = 8 (Ga32Ca8Hf8N48)", "r²SCAN+rVV10": 73.9, "r²SCAN": 70.3, "PBEsol": 68.7, "LDA": 72.4, "HSE06": 68.1}], "agreement": {"margin": 2.0, "all methods": {"on_each_member's_sign": {"agree": 3, "disagree": 0}, "on_each_pair's_order": {"agree": 3, "disagree": 0}}, "r²SCAN against r²SCAN+rVV10": {"on_each_member's_sign": {"agree": 3, "disagree": 0}, "on_each_pair's_order": {"agree": 3, "disagree": 0}, "mean_difference": -5.9, "mean_absolute_difference_as_percent_of_the_mean_size": 5.4, "mean_absolute_difference_in_changes_between_members_as_percent_of_their_mean_size": 6.1}, "PBEsol against r²SCAN+rVV10": {"on_each_member's_sign": {"agree": 3, "disagree": 0}, "on_each_pair's_order": {"agree": 3, "disagree": 0}, "mean_difference": -7.2, "mean_absolute_difference_as_percent_of_the_mean_size": 6.6, "mean_absolute_difference_in_changes_between_members_as_percent_of_their_mean_size": 5.2}, "LDA against r²SCAN+rVV10": {"on_each_member's_sign": {"agree": 3, "disagree": 0}, "on_each_pair's_order": {"agree": 3, "disagree": 0}, "mean_difference": -0.5, "mean_absolute_difference_as_percent_of_the_mean_size": 1.0, "mean_absolute_difference_in_changes_between_members_as_percent_of_their_mean_size": 3.4}, "HSE06 against r²SCAN+rVV10": {"on_each_member's_sign": {"agree": 3, "disagree": 0}, "on_each_pair's_order": {"agree": 3, "disagree": 0}, "mean_difference": -8.03, "mean_absolute_difference_as_percent_of_the_mean_size": 7.4, "mean_absolute_difference_in_changes_between_members_as_percent_of_their_mean_size": 6.4}}}, {"quantity": "the polarisation that reverses by the layered hexagonal structure, in μC/cm²", "methods_and_checks": ["DFT, from structures that the learned potential PET-MAD proposed. Each semilocal functional has its own relaxations, and any other method is a single point on those of r²SCAN+rVV10. A film is a bulk cell, strained from its own composition's stress-free wurtzite phase. The nearest checks against measurements follow, for r²SCAN+rVV10. The polarisation, against the remanent one of AlScN, AlBN, AlYN, AlGdN, GaScN and ZnMgO films: 7% off on 15 values (mark 10%); the changes are 37% off; 6 of 6 go the right way. This met our marks."], "members": [{"member": "n = 0 (Ga48N48)", "r²SCAN+rVV10": 142.6, "r²SCAN": 142.0, "PBEsol": 141.9, "LDA": 145.2}, {"member": "n = 4 (Ga40Ca4Hf4N48)", "r²SCAN+rVV10": 132.5, "r²SCAN": 131.8, "PBEsol": 132.2, "LDA": 135.0}, {"member": "n = 8 (Ga32Ca8Hf8N48)", "r²SCAN+rVV10": 124.3, "r²SCAN": 123.7, "PBEsol": 124.2, "LDA": 126.7}], "agreement": {"margin": 0.3, "all methods": {"on_each_member's_sign": {"agree": 3, "disagree": 0}, "on_each_pair's_order": {"agree": 3, "disagree": 0}}, "r²SCAN against r²SCAN+rVV10": {"on_each_member's_sign": {"agree": 3, "disagree": 0}, "on_each_pair's_order": {"agree": 3, "disagree": 0}, "mean_difference": -0.633, "mean_absolute_difference_as_percent_of_the_mean_size": 0.5, "mean_absolute_difference_in_changes_between_members_as_percent_of_their_mean_size": 0.5}, "PBEsol against r²SCAN+rVV10": {"on_each_member's_sign": {"agree": 3, "disagree": 0}, "on_each_pair's_order": {"agree": 3, "disagree": 0}, "mean_difference": -0.367, "mean_absolute_difference_as_percent_of_the_mean_size": 0.3, "mean_absolute_difference_in_changes_between_members_as_percent_of_their_mean_size": 3.3}, "LDA against r²SCAN+rVV10": {"on_each_member's_sign": {"agree": 3, "disagree": 0}, "on_each_pair's_order": {"agree": 3, "disagree": 0}, "mean_difference": 2.5, "mean_absolute_difference_as_percent_of_the_mean_size": 1.9, "mean_absolute_difference_in_changes_between_members_as_percent_of_their_mean_size": 1.1}}}]}